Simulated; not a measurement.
{"formula": "ScPSe2S2", "space_group": "P-1", "property": "electric field gradients and quadrupole couplings", "method": {"name": "r²SCAN+rVV10", "program": "dft", "known_error": "In our tests on 74 crystals, 83 quadrupole couplings of various elements lay typically 10% from the measured ones, and within 25% four times in five, though small ones can be far off."}, "notes": ["The gradients are for atoms at rest. Vzz is the tensor's principal value of largest size. A coupling is the size of eQVzz/h, for the isotope's tabulated quadrupole moment Q (Stone, IAEA, INDC(NDS)-0833, 2021). A site's number counts its element's sites in the structure's order.", "The remaining notes are on the crystal's structure and ground state.", "The gap in r²SCAN+rVV10 is typically 20 to 30% too narrow, by our tests."], "structure": {"cell": {"a": 6.437, "b": 6.606, "c": 6.938, "alpha": 84.02, "beta": 88.75, "gamma": 78.58}, "sites": [["Sc", "2i", 0.2077, 0.1918, 0.0655], ["P", "2i", 0.3136, 0.7714, 0.8152], ["Se", "2i", 0.0689, 0.0559, 0.7385], ["Se", "2i", 0.4102, 0.2715, 0.3719], ["S", "2i", 0.1261, 0.5531, 0.8098], ["S", "2i", 0.4148, 0.7874, 0.0916]], "relaxed_in": "r²SCAN+rVV10", "starting_structure": "a calculated one from the Open Quantum Materials Database"}, "values": {"sites": {"Sc": {"Vzz_1e21_V_per_m2": 1.7, "asymmetry": 0.32, "Vzz_axis": "at 82° to its shortest bond (to S)", "isotope": "45Sc", "quadrupole_coupling_size_MHz": 9.02, "highest_NQR_line_MHz": 1.91}, "P": {"Vzz_1e21_V_per_m2": -1.36, "asymmetry": 0.29}, "Se1": {"Vzz_1e21_V_per_m2": 40.8, "asymmetry": 0.11}, "Se2": {"Vzz_1e21_V_per_m2": 44.1, "asymmetry": 0.08}, "S1": {"Vzz_1e21_V_per_m2": 17.3, "asymmetry": 0.12, "isotope": "33S", "quadrupole_coupling_size_MHz": 29.1, "highest_NQR_line_MHz": 14.6}, "S2": {"Vzz_1e21_V_per_m2": 17.0, "asymmetry": 0.24, "isotope": "33S", "quadrupole_coupling_size_MHz": 28.5, "highest_NQR_line_MHz": 14.4}}}, "ground_state": {"method": "r²SCAN+rVV10", "program": "dft", "energy_above_hull_meV_per_atom": 5, "magnetic_order": "none"}, "run_times": {"this_property": ["r²SCAN+rVV10 single point with electric field gradients (12 atoms, 144 k-points): 11 s on 16 vCPUs (AMD EPYC)."]}}